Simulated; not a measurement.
{"formula": "Sr2YBiO6", "space_group": "Fm-3m", "property": "orbital make-up of the electronic states", "method": {"name": "r²SCAN, with Löwdin's projections of the states", "program": "our DFT code", "known_error": "In our tests on 61 crystals, our DFT code and VASP agreed within 0.05 eV on a centre and 1 point on a share nine times in ten, but another choice of orbitals often changes a share by 10 to 60% of itself, and typically moves a centre by 0.1 eV, or by 0.3 for an early metal's d and 0.7 for a metal's p."}, "notes": ["Our DFT code projects the states on free atoms' orbitals, made orthogonal by Löwdin's method, and our own script averages over energy, so counts and shares are approximate.", "A shell's centre is the mean energy of the middle 80% of its filled states, over all its element's atoms, and its marks are the means around their 10% and 90% points. Its count includes its share of the bonds, so a formally empty shell has one too.", "What a shell has below the lowest energy that is counted, as in the 2s bands of N, O and F, is left out, so its count can be short.", "Energies are from the valence-band top, and states are counted down to −12 eV, or −17 for Bi 6s. A shell may have gaps between its marks, so its centre is a mean and needn't be a level. Weight in a distant band can pull a mark far out, and the centre too.", "The shares of the highest filled and the lowest empty state are means over any states that are degenerate with them. Those within 0.3 eV can differ, since a flatter band nearby can outweigh that state.", "The rest of the states lies in shells that aren't named, such as most elements' outer s, or in no orbital, as between the atoms. At the lowest empty state it is so large that the named shells are a poor description. Most metals' empty p shells aren't projected on, so their neighbours' counts and shares take in part of that weight.", "The empty d shell of Sr is projected on for the shares, and not for the counts.", "The d shells of Sr and Y are wide enough to take in part of the neighbours' states, so their weight in the filled states can be too high.", "These states are calculated without spin–orbit coupling, which would split Bi 6p.", "The remaining notes are on the crystal's structure and ground state.", "The gap in r²SCAN is typically 20 to 30% too narrow, by our tests."], "values": {"filled_shells": {"Y 4d": {"electrons_per_atom": 1.4, "centre_eV": -2.35, "lower_mark_eV": -4.1, "upper_mark_eV": -1.2}, "Bi 6s": {"electrons_per_atom": 0.9, "centre_eV": -8.13, "lower_mark_eV": -8.9, "upper_mark_eV": -7.9}, "Bi 6p": {"electrons_per_atom": 1.1, "centre_eV": -3.73, "lower_mark_eV": -4.1, "upper_mark_eV": -3.0}, "O 2p": {"electrons_per_atom": 5.1, "centre_eV": -1.58, "lower_mark_eV": -3.7, "upper_mark_eV": -0.4}}, "shares_within_0.3_eV_of_the_valence_band_top_percent": {"O 2p": 97, "Sr 4d": 1, "the rest": 1}, "shares_within_0.3_eV_of_the_conduction_band_bottom_percent": {"O 2p": 40, "Bi 6s": 31, "Y 4d": 11, "the rest": 18}, "shares_of_the_highest_filled_state_percent": {"O 2p": 99, "the rest": 1}, "shares_of_the_lowest_empty_state_percent": {"O 2p": 35, "Bi 6s": 23, "the rest": 42}}, "structure": {"cell": {"a": 8.49}, "sites": [["Sr", "8c", 0.25, 0.25, 0.25], ["Y", "4a", 0, 0, 0], ["Bi", "4b", 0.5, 0.5, 0.5], ["O", "24e", 0.2569, 0, 0]], "relaxed_in": "r²SCAN", "starting_structure": "a calculated one from the Materials Project"}, "ground_state": {"method": "r²SCAN", "program": "our DFT code", "energy_above_hull_meV_per_atom": 93, "magnetic_order": "none"}, "notes_on_the_results": {"notes": ["The remaining notes are on the crystal's structure and ground state.", "The crystal lies 93 meV per atom above another structure of this formula, one built by analogy with a form of Sr₂DyBiO₆, in space group P2_1/c."]}, "run_times": {"this_property": ["Our DFT code, r²SCAN single point with density of states, 2 runs (10 atoms, 5×5×5 k-mesh, 12×12×12 k-mesh for the density of states): 5 to 6 s each on 16 vCPUs (Intel Xeon).", "Of these, the runs added for the analysis of the shells (methods run: r²SCAN) used 80 vCPU-seconds.", "Of these, the runs added for the analysis of the band edges (methods run: r²SCAN) used 96 vCPU-seconds.", "A calculation may also rest on runs that weren't added for it."]}}